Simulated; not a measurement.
{"formula": "Sr6AlSi2", "space_group": "C2/m", "property": "relaxed structure and formation energy", "method": {"name": "r²SCAN", "program": "dft", "known_error": "On alloys and other crystals with few anions or none in our tests, it missed measured formation enthalpies by 0.05 eV per atom and volumes by 1.5% on average. Its competing phases and elements may have used any of our builds. Put on one zero, their energies agreed within 0.13 meV per atom in nine of ten, but about one magnetic run in fifty ended in another state."}, "notes": ["A learned potential took the relaxation's first steps, and DFT finished it. No distortion of lower symmetry was looked for, except any that an order of spins or orbitals brings, so the crystal may be unstable against one.", "The hull is built from a list of measured and predicted phases of these elements, in the same method. Most of those were relaxed by a learned potential and then loosely by DFT, which in a few left the potential's cell as it was.", "The states at the Fermi level are averaged over about 0.1 eV.", "A label such as Sr1 counts that element's sites, in the structure's order.", "The formation energy is relative to fcc Sr (ferromagnetic in r²SCAN, unlike the real metal; the moments lower that metal by about 8 meV per Sr atom), fcc Al and diamond Si.", "Our list of phases has no other structure of this formula, so none was compared."], "caution": "Some of these results are doubtful; see the notes after them.", "structure": {"cell": {"a": 15.711, "b": 10.58, "c": 31.278, "beta": 93.27}, "sites": [["Sr", "4i", 0.018, 0, 0.3897], ["Sr", "4i", 0.0235, 0, 0.8919], ["Sr", "4i", 0.2182, 0, 0.9851], ["Sr", "4i", 0.2188, 0, 0.4923], ["Sr", "4i", 0.2719, 0, 0.267], ["Sr", "4i", 0.2897, 0, 0.7598], ["Sr", "4i", 0.4642, 0, 0.8615], ["Sr", "4i", 0.4816, 0, 0.3586], ["Sr", "8j", 0.089, 0.21, 0.7947], ["Sr", "8j", 0.0895, 0.2284, 0.2954], ["Sr", "8j", 0.0907, 0.2717, 0.0433], ["Sr", "8j", 0.092, 0.2837, 0.5461], ["Sr", "8j", 0.1623, 0.1912, 0.6691], ["Sr", "8j", 0.1621, 0.3054, 0.4186], ["Sr", "8j", 0.1653, 0.3248, 0.9143], ["Sr", "8j", 0.1736, 0.1759, 0.167], ["Al", "2a", 0, 0, 0], ["Al", "2c", 0, 0, 0.5], ["Al", "4i", 0.2429, 0, 0.8712], ["Al", "4i", 0.2518, 0, 0.3781], ["Al", "4i", 0.4787, 0, 0.2424], ["Si", "4i", 0.0463, 0, 0.7213], ["Si", "4i", 0.06, 0, 0.2248], ["Si", "4i", 0.1638, 0, 0.0803], ["Si", "4i", 0.1882, 0, 0.5941], ["Si", "4i", 0.3143, 0, 0.6568], ["Si", "4i", 0.3545, 0, 0.1773], ["Si", "4i", 0.4469, 0, 0.527], ["Si", "4i", 0.4482, 0, 0.0269]], "relaxed_in": "r²SCAN", "before_relaxation": {"source": "a calculated one from the Alexandria database", "space_group": "Immm", "cell": {"a": 10.518, "b": 10.863, "c": 11.383}, "sites": [["Sr", "8l", 0, 0.1888, 0.2467], ["Sr", "8m", 0.3218, 0, 0.3361], ["Sr", "8n", 0.2756, 0.1765, 0], ["Al", "2a", 0, 0, 0], ["Al", "2c", 0.5, 0.5, 0], ["Si", "4g", 0, 0.3215, 0], ["Si", "4j", 0.5, 0, 0.107]]}}, "values": {"formation_energy_eV_per_atom": -0.299, "energy_above_hull_meV_per_atom": 68, "cohesive_energy_eV_per_atom": 2.93, "band_gap_eV": 0.0, "states_at_fermi_level_per_eV_per_atom": 0.51, "unenhanced_sommerfeld_coefficient_mJ_per_K2_per_mol_of_atoms": 1.21, "density_g_per_cm3": 3.12, "volume_Å3_per_atom": 36.05, "magnetic_order": "ferrimagnetic", "kind_of_order_is_decided_in_this_method": true, "net_moment_μB_per_formula_unit": 0.48, "dimensions_of_bonding": 3, "is_polar": false, "nearest_neighbours_Å": {"Si–Si": 2.41, "Al–Si": 2.74, "Sr–Si": 3.12, "Sr–Al": 3.38}, "neighbours": {"Sr1": "2 Si at 3.31 and 3.56 Å, 2 Al at 3.48 and 3.71 Å and 8 Sr (2 at 3.86, 4 at 4.02 and 2 at 4.05 Å)", "Sr2, Sr3, Sr6 and Sr8": "2 Si (1 at 3.12 to 3.27 and 1 at 3.69 to 3.94 Å), 2 Al at 3.42 to 3.70 Å and 9 Sr at 3.90 to 4.24 Å", "Sr4": "2 Si at 3.25 and 3.68 Å, 2 Al at 3.46 and 3.64 Å and 8 Sr at 3.86 to 4.04 Å", "Sr5": "2 Si at 3.16 and 3.51 Å, 2 Al at 3.38 and 3.51 Å and 9 Sr at 3.88 to 4.29 Å", "Sr7": "2 Si at 3.16 and 3.68 Å, 2 Al at 3.42 and 3.51 Å and 7 Sr at 3.94 to 4.13 Å", "Sr9": "3 Si (1 at 3.24, 1 at 3.26 and 1 at 3.30 Å), 2 Al at 3.43 and 3.98 Å and 9 Sr at 3.86 to 4.38 Å", "Sr10": "3 Si (1 at 3.25, 1 at 3.29 and 1 at 3.54 Å), 1 Al at 3.70 Å and 8 Sr at 3.86 to 4.19 Å", "Sr11": "3 Si (1 at 3.28, 1 at 3.30 and 1 at 3.31 Å), 1 Al at 3.45 Å and 7 Sr at 3.82 to 4.14 Å", "Sr12": "3 Si (1 at 3.26, 1 at 3.27 and 1 at 3.65 Å), 2 Al at 3.60 and 4.03 Å and 9 Sr at 3.96 to 4.21 Å", "Sr13 and Sr14": "3 Si at 3.14 to 3.23 Å, 10 Sr at 3.86 to 4.21 Å and 1 Al at 3.77 to 3.86 Å", "Sr15 and Sr16": "3 Si at 3.21 to 3.41 Å, 8 Sr at 3.69 to 4.15 Å and 1 Al at 3.88 to 3.91 Å", "Al1": "8 Sr (2 at 3.42, 4 at 3.45 and 2 at 3.49 Å) and 2 Si at 3.49 Å", "Al2": "8 Sr (2 at 3.46, 2 at 3.48 and 4 at 3.60 Å)", "Al3 and Al4": "10 Sr at 3.51 to 4.03 Å", "Al5": "1 Si at 2.74 Å and 8 Sr at 3.38 to 3.70 Å", "Si1, Si2, Si4 and Si5": "1 Si at 2.44 to 2.71 Å and 8 Sr at 3.14 to 3.94 Å", "Si3": "8 Sr at 3.12 to 3.29 Å", "Si6": "1 Al at 2.74 Å and 8 Sr at 3.16 to 3.41 Å", "Si7": "1 Si at 2.44 Å and 8 Sr (6 at 3.22 to 3.27 and 2 at 3.68 to 3.69 Å)", "Si8": "1 Si at 2.41 Å and 8 Sr at 3.22 to 3.77 Å"}, "lowest_mixture_of_other_formulas": [{"formula": "Sr2Si", "space_group": "Pnma", "share_of_atoms": 0.667, "formation_energy_eV_per_atom": -0.463, "structure_is_from": "the Materials Project"}, {"formula": "Sr8Al7", "space_group": "P2_13", "share_of_atoms": 0.238, "formation_energy_eV_per_atom": -0.244, "structure_is_from": "the Materials Project"}, {"formula": "Sr", "share_of_atoms": 0.095}], "energy_above_that_mixture_meV_per_atom": 68}, "notes_on_the_results": {"notes": ["The crystal's relaxation began in space group Immm with 18 atoms in the primitive cell, and didn't keep that symmetry.", "DFT often gives a metal weak moments that the real one lacks, so this one's may not be real."]}, "run_times": {"relaxation_and_ground_state": ["The learned potential PET-MAD, first guess at the structure, which DFT may not use (18 atoms): 17 s on 4 vCPUs (AMD EPYC).", "r²SCAN single point, 2 runs (18 atoms): 15 s (72 k-points, light settings) and 19 s (16 k-points, spin-polarised) on 4 vCPUs (AMD EPYC).", "r²SCAN single point, 10 runs (spin-polarised, light settings): from 12 s (18 atoms, 96 k-points) to 73 s (72 atoms, 24 k-points) on 16 vCPUs (AMD EPYC), summing to 4.6 min.", "r²SCAN relaxation, 10 runs (spin-polarised): from 49 s (18 atoms, 72 k-points, 8 steps) to 19 min (72 atoms, 48 k-points, 13 steps) on 16 vCPUs, summing to 39 min.", "r²SCAN single point with band energies, 2 runs (72 atoms, 48 k-points, spin-polarised): 4.8 min (bands at 35 k-points) and 9.1 min (bands at 46 k-points) on 16 vCPUs (AMD EPYC).", "Together these used 15 vCPU-hours."]}}